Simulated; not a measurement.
{"formula": "Rb2ZrTe3", "space_group": "C2/c", "property": "electric field gradients and quadrupole couplings", "method": {"name": "r²SCAN+rVV10", "program": "dft", "known_error": "In our tests on 74 crystals, 83 quadrupole couplings of various elements lay typically 10% from the measured ones, and within 25% four times in five, though small ones can be far off."}, "notes": ["The gradients are for atoms at rest. Vzz is the tensor's principal value of largest size. A coupling is the size of eQVzz/h, for the isotope's tabulated quadrupole moment Q (Stone, IAEA, INDC(NDS)-0833, 2021). A site's number counts its element's sites in the structure's order.", "Spin–orbit coupling is left out, which can move the gradients at and beside Te. In our tests it moved some heavy elements' by next to nothing, and Bi's in Bi₂Se₃ by over half.", "The remaining notes are on the crystal's structure and ground state.", "Without spin–orbit coupling, a narrow gap in r²SCAN+rVV10 of a compound of Sb, Te, Hg or Tl can be too wide as well as too narrow."], "caution": "Some of these results are doubtful; see the notes after them.", "structure": {"cell": {"a": 13.202, "b": 9.68, "c": 7.721, "beta": 95.37}, "sites": [["Rb", "8f", 0.1544, 0.1723, 0.1972], ["Zr", "4e", 0, 0.584, 0.25], ["Te", "4e", 0, 0.8619, 0.25], ["Te", "8f", 0.1481, 0.471, 0.5001]], "relaxed_in": "r²SCAN+rVV10", "starting_structure": "a calculated one from the Alexandria database"}, "values": {"sites": {"Rb": {"Vzz_1e21_V_per_m2": 3.52, "asymmetry": 0.24, "Vzz_axis": "at 68° to its shortest bond (to Te)", "isotope": "87Rb", "quadrupole_coupling_size_MHz": 11.4, "highest_NQR_line_MHz": 5.73}, "Zr": {"Vzz_1e21_V_per_m2": -2.52, "asymmetry": 0.32, "isotope": "91Zr", "quadrupole_coupling_size_MHz": 10.7, "highest_NQR_line_MHz": 3.15}, "Te1": {"Vzz_1e21_V_per_m2": -4.16, "asymmetry": 0.65}, "Te2": {"Vzz_1e21_V_per_m2": 4.38, "asymmetry": 0.89}}}, "ground_state": {"method": "r²SCAN+rVV10", "program": "dft", "energy_above_hull_meV_per_atom": 10, "magnetic_order": "none"}, "notes_on_the_results": {"notes": ["Where the asymmetry is near 1, Vzz's sign and axis say little.", "The remaining notes are on the crystal's structure and ground state.", "The crystal lies 10 meV per atom above another structure of this formula, one from the Materials Project in space group P2_1/c."]}, "run_times": {"this_property": ["r²SCAN+rVV10 single point with electric field gradients (12 atoms, 80 k-points): 17 s on 16 vCPUs (Intel Xeon)."]}}